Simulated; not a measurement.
{"formula": "MgCoIn", "space_group": "Pmmm", "property": "orbital make-up of the electronic states", "method": {"name": "r²SCAN, with Löwdin's projections of the states", "program": "our DFT code", "known_error": "In our tests on 61 crystals, our DFT code and VASP agreed within 0.05 eV on a centre and 1 point on a share nine times in ten, but another choice of orbitals often changes a share by 10 to 60% of itself, and typically moves a centre by 0.1 eV, or by 0.3 for an early metal's d and 0.7 for a metal's p."}, "notes": ["Our DFT code projects the states on free atoms' orbitals, made orthogonal by Löwdin's method, and our own script averages over energy, so counts and shares are approximate.", "A shell's centre is the mean energy of the middle 80% of its filled states, over all its element's atoms, and its marks are the means around their 10% and 90% points. Its count includes its share of the bonds, so a formally empty shell has one too.", "Energies are from the Fermi level, and states are counted down to −12 eV, or −17 for In 5s and In 5p. A shell may have gaps between its marks, so its centre is a mean and needn't be a level. Weight in a distant band can pull a mark far out, and the centre too.", "Densities of states are of both spins, and are converged to about 5%, except beside narrow peaks and in dips. Those at the Fermi level are averaged over about 0.1 eV, so beside a steep edge they take in its tail.", "The rest of the states lies in shells that aren't named, such as most elements' outer s, or in no orbital, as between the atoms. Most metals' empty p shells aren't projected on, so their neighbours' counts and shares take in part of that weight.", "These states are calculated without spin–orbit coupling, which would split In 5p.", "The remaining notes are on the crystal's structure and ground state.", "r²SCAN puts the magnetic metals Cr, Fe and Co too low in energy beside many of their compounds, so one that has been made can seem unstable, most of all where that element is among its competing phases.", "r²SCAN can give a metal moments that are too large, or that the real one lacks, and can choose the wrong order."], "values": {"filled_shells": {"Co 3d": {"electrons_per_atom": 8.0, "centre_eV": -1.45, "lower_mark_eV": -2.7, "upper_mark_eV": -0.4}, "In 5s": {"electrons_per_atom": 1.3, "centre_eV": -5.69, "lower_mark_eV": -8.1, "upper_mark_eV": -2.2}, "In 5p": {"electrons_per_atom": 2.6, "centre_eV": -2.73, "lower_mark_eV": -6.1, "upper_mark_eV": -0.6}}, "states_at_the_fermi_level_per_eV_per_atom": 0.13, "mean_states_per_eV_per_atom_in_ranges_from_the_fermi_level": {"−1.5 to 0 eV": 1.15, "−0.3 to 0 eV": 0.75, "0 to 0.3 eV": 0.069, "0 to 1.5 eV": 0.37}, "shares_at_the_fermi_level_percent": {"Co 3d": 55, "In 5p": 10, "the rest": 35}, "states_at_the_fermi_level_per_eV_per_atom_of_its_element": {"Co 3d": 0.21, "In 5s": 0.001, "In 5p": 0.037}}, "structure": {"cell": {"a": 2.924, "b": 4.336, "c": 4.529}, "sites": [["Mg", "1a", 0, 0, 0], ["Co", "1d", 0.5, 0, 0.5], ["In", "1g", 0, 0.5, 0.5]], "relaxed_in": "r²SCAN", "starting_structure": "a calculated one from the Alexandria database"}, "ground_state": {"method": "r²SCAN", "program": "our DFT code", "energy_above_hull_meV_per_atom": 142, "magnetic_order": "antiferromagnetic"}, "notes_on_the_results": {"notes": ["Within 1.5 eV of the Fermi level the density of states, per eV and atom and averaged over about 0.1 eV, is highest (2.39) at −0.65 eV. It stays above half of that from −0.88 to −0.23 eV. Within 1.5 eV of the Fermi level it is lowest (0.068) at +0.15 eV."]}, "run_times": {"this_property": ["Our DFT code, r²SCAN single point with density of states (6 atoms, 8×8×8 k-mesh, 15×15×15 k-mesh for the density of states, spin-polarised): 22 s on 16 vCPUs (AMD EPYC)."]}}